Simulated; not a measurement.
{"formula": "ScPtGa4", "space_group": "Cmcm", "property": "orbital make-up of the electronic states", "method": {"name": "r²SCAN, with Löwdin's projections of the states", "program": "our DFT code", "known_error": "In our tests on 61 crystals, our DFT code and VASP agreed within 0.05 eV on a centre and 1 point on a share nine times in ten, but another choice of orbitals often changes a share by 10 to 60% of itself, and typically moves a centre by 0.1 eV, or by 0.3 for an early metal's d and 0.7 for a metal's p."}, "notes": ["Our DFT code projects the states on free atoms' orbitals, made orthogonal by Löwdin's method, and our own script averages over energy, so counts and shares are approximate.", "A shell's centre is the mean energy of the middle 80% of its filled states, over all its element's atoms, and its marks are the means around their 10% and 90% points. Its count includes its share of the bonds, so a formally empty shell has one too.", "Energies are from the Fermi level, and states are counted down to −12 eV, or −17 for Sc 3d, Ga 4s and Ga 4p. A shell may have gaps between its marks, so its centre is a mean and needn't be a level. Weight in a distant band can pull a mark far out, and the centre too.", "Densities of states are of both spins, and are converged to about 5%, except beside narrow peaks and in dips. Those at the Fermi level are averaged over about 0.1 eV, so beside a steep edge they take in its tail.", "The rest of the states lies in shells that aren't named, such as most elements' outer s, or in no orbital, as between the atoms. Most metals' empty p shells aren't projected on, so their neighbours' counts and shares take in part of that weight.", "The d shell of Sc is wide enough to take in part of the neighbours' states, so its weight in the filled states and at the Fermi level can be too high.", "These states are calculated without spin–orbit coupling, which would split Pt 5d."], "values": {"filled_shells": {"Sc 3d": {"electrons_per_atom": 1.8, "centre_eV": -2.24, "lower_mark_eV": -6.5, "upper_mark_eV": -0.4}, "Pt 5d": {"electrons_per_atom": 8.9, "centre_eV": -4.46, "lower_mark_eV": -6.3, "upper_mark_eV": -2.6}, "Ga 4s": {"electrons_per_atom": 1.1, "centre_eV": -6.83, "lower_mark_eV": -10.4, "upper_mark_eV": -2.2}, "Ga 4p": {"electrons_per_atom": 2.2, "centre_eV": -4.05, "lower_mark_eV": -8.8, "upper_mark_eV": -0.9}}, "states_at_the_fermi_level_per_eV_per_atom": 0.26, "mean_states_per_eV_per_atom_in_ranges_from_the_fermi_level": {"−1.5 to 0 eV": 0.35, "−0.3 to 0 eV": 0.29, "0 to 0.3 eV": 0.22, "0 to 1.5 eV": 0.48}, "shares_at_the_fermi_level_percent": {"Ga 4p": 43, "Sc 3d": 34, "Ga 4s": 10, "Pt 5d": 9, "the rest": 5}, "states_at_the_fermi_level_per_eV_per_atom_of_its_element": {"Sc 3d": 0.53, "Pt 5d": 0.14, "Ga 4s": 0.039, "Ga 4p": 0.17}}, "structure": {"cell": {"a": 4.122, "b": 14.848, "c": 6.745}, "sites": [["Sc", "4c", 0, 0.3711, 0.25], ["Pt", "4c", 0, 0.7217, 0.25], ["Ga", "4a", 0, 0, 0], ["Ga", "4c", 0, 0.5545, 0.25], ["Ga", "8f", 0, 0.1749, 0.0463]], "relaxed_in": "r²SCAN", "starting_structure": "a calculated one from the Alexandria database"}, "ground_state": {"method": "r²SCAN", "program": "our DFT code", "energy_above_hull_meV_per_atom": 56, "magnetic_order": "none"}, "notes_on_the_results": {"notes": ["Within 1.5 eV of the Fermi level the density of states, per eV and atom and averaged over about 0.1 eV, is highest (0.89) at +1.40 eV. Within 1.5 eV of the Fermi level it is lowest (0.22) at +0.20 eV.", "The remaining notes are on the crystal's structure and ground state.", "The crystal's relaxation began in space group P2_1/m with 12 atoms in the primitive cell, and ended within 0.03 Å of the higher symmetry of space group Cmcm."]}, "run_times": {"this_property": ["Our DFT code, r²SCAN single point with density of states (12 atoms, 486 k-points, 2,890-point k-mesh for the density of states): 69 s on 16 vCPUs (AMD EPYC)."]}}